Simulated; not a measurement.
{"formula": "SnTaO3", "space_group": "C2", "property": "point defect", "of": {"defect": "C on O's site", "site": ["O", "4c", 0.1436, 0.0267, 0.3299]}, "method": {"name": "HSE06 supercell at one k-point, with the atoms held where r²SCAN left them after a search in PBEsol, and corrected for its size", "program": "VASP 6.6.1, with our DFT code for the band gap and the permittivities, and pydefect 0.10.1 for the correction", "known_error": "Only two deep acceptors' levels were checked, which were 0.06 and 0.13 eV deeper than measured; those tests had no host whose gap r²SCAN closes."}, "notes": ["The values leave out spin–orbit coupling."], "caution": "Some of these results are doubtful; see the notes after them.", "values": {"stable_charges": [2, 1, 0], "transition_levels": [{"charges": "+2/+1", "above_valence_band_eV": 0.06, "below_conduction_band_eV": 0.0, "kind": "shallow donor"}, {"charges": "+1/0", "above_valence_band_eV": 0.06, "below_conduction_band_eV": 0.0, "kind": "shallow donor"}]}, "structure": {"cell": {"a": 5.303, "b": 9.185, "c": 7.049, "beta": 103.35}, "sites": [["Sn", "2a", 0, 0, 0], ["Sn", "2a", 0, 0.3326, 0], ["Ta", "2b", 0, 0.1632, 0.5], ["Ta", "2b", 0, 0.5016, 0.5], ["O", "4c", 0.0486, 0.3298, 0.3336], ["O", "4c", 0.1436, 0.0267, 0.3299], ["O", "4c", 0.1517, 0.6284, 0.3395]], "relaxed_in": "r²SCAN", "starting_structure": "a calculated one from the Alexandria database"}, "ground_state": {"method": "r²SCAN", "program": "our DFT code", "energy_above_hull_meV_per_atom": 108, "magnetic_order": "none"}, "notes_on_the_results": {"notes": ["Charges from +2 to −2 were calculated, in a supercell of 60 atoms whose images lie 9.7 Å apart. There, at one mean-value k-point, away from Γ, VASP relaxed 18 defect structures with PBEsol, and then, with r²SCAN, the best at each charge that the defect held. A relaxation stops, often at its first step in the second functional, once it is predicted to gain under 4 meV more in the first or 8 meV in the second, and that gain is counted. One that runs out of steps may have up to 50 meV left. The size correction (after Kumagai and Oba) uses a static permittivity of 34 to 53 by axis, from our DFT code's perturbation theory with r²SCAN. That functional gives this crystal next to no gap, so the permittivity is a rough one, from a coarse k-mesh that avoids the points of high symmetry. Of three sites it is on the one that is lowest at a charge of −2, by 0.08 and 0.54 eV in PBEsol. Its other charges were started only there, and on another site its levels may differ.", "VASP then ran HSE06 on three of the defect's structures and on the perfect cell, with the atoms held. Those are the states that were stable in r²SCAN or might become so, and the hybrid hasn't tested any other charge. The valence-band top is the perfect cell's highest level, moved by r²SCAN's step from its k-point to the true top, and the gap of 0.1 eV is HSE06's by our DFT code.", "As the Fermi level rises through the gap, the defect's charge goes from +2 to +1, then 0. (+2/+1) is shallow: no deeper state of its electron was found, and a hydrogen-like model with a calculated band mass of 0.11 free-electron masses binds it by under 0.01 eV. (+1/0) is shallow: no deeper state of its electron was found, and a hydrogen-like model with a calculated band mass of 0.11 free-electron masses binds it by under 0.01 eV. No negative state was found to be stable in the gap.", "Counting from the valence-band top, the study from r²SCAN's energies, in the same gap, has (+2/+1) shallow, under 0.01 eV from the conduction-band bottom by a hydrogen-like model; (+1/0) shallow, under 0.01 eV from the conduction-band bottom by a hydrogen-like model.", "At a charge of +2, it has 2 Sn at 2.06 to 2.25 Å and 2 Ta at 2.26 to 2.39 Å, where O had 2 Ta at 2.00 Å and 1 Sn at 2.29 Å, and lies 1.2 Å off the site, and one Sn atom has moved 1.1 Å away from the defect's site.", "With so narrow a gap in r²SCAN the bands are far from parabolic, so the band mass is rough, and so is a shallow level's depth. Only the nearest neighbours are listed, so longer bonds may be left out.", "A shallow level's depth isn't the hybrid's own, since the model takes its mass and permittivity from the study in r²SCAN. The level (+2/+1) lies so near the valence-band top that the charge +2 may not be stable. The level (+1/0) lies so near the valence-band top that the charge +1 may not be stable.", "In r²SCAN the crystal's bands meet or nearly do, so its step to the valence-band top is rough.", "The remaining notes are on the crystal's structure and ground state.", "The ground state's bands, in r²SCAN, touch or overlap only slightly, and that functional can close a real gap."]}, "run_times": {"this_property": ["Our DFT code, r²SCAN single point (10 atoms, 75 k-points): 5 s on 4 vCPUs (AMD EPYC 9R45).", "Our DFT code, HSE06 single point with band energies, 6 runs (10 atoms, 80 k-points): from 72 s (bands at 1 k-point) to 3.9 min (bands at 10 k-points) on 16 vCPUs, summing to 16 min.", "Our DFT code, HSE06 single point (10 atoms, 80 k-points): 64 s on 16 vCPUs (AMD EPYC).", "Our DFT code, r²SCAN single point with band energies (10 atoms, 147 k-points, bands at 4 k-points): 10 s on 4 vCPUs (AMD EPYC).", "Our DFT code, r²SCAN DFPT permittivity and Born charges with their ground state (10 atoms, 45 k-points): 6.4 min on 4 vCPUs (Intel Xeon 6975P-C).", "Our DFT code, r²SCAN DFPT Γ-point phonons with their ground state (10 atoms, 45 k-points): 38 min on 4 vCPUs (Intel Xeon Platinum 8488C).", "pydefect, finite-size charge corrections, 21 runs: 2 to 4 s each on 4 vCPUs, summing to 60 s.", "Its runs, timed or not, include those on the perfect crystal, and the semilocal search for the defect's structures."]}}